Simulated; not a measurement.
{"formula": "ScMg2Zr2", "space_group": "I4/mmm", "property": "orbital make-up of the electronic states", "method": {"name": "r²SCAN, with Löwdin's projections of the states", "program": "our DFT code", "known_error": "In our tests on 61 crystals, our DFT code and VASP agreed within 0.05 eV on a centre and 1 point on a share nine times in ten, but another choice of orbitals often changes a share by 10 to 60% of itself, and typically moves a centre by 0.1 eV, or by 0.3 for an early metal's d and 0.7 for a metal's p."}, "notes": ["Our DFT code projects the states on free atoms' orbitals, made orthogonal by Löwdin's method, and our own script averages over energy, so counts and shares are approximate.", "A shell's centre is the mean energy of the middle 80% of its filled states, over all its element's atoms, and its marks are the means around their 10% and 90% points. Its count includes its share of the bonds, so a formally empty shell has one too.", "Energies are from the Fermi level, and states are counted down to −17 eV. A shell may have gaps between its marks, so its centre is a mean and needn't be a level. Weight in a distant band can pull a mark far out, and the centre too.", "Densities of states are of both spins, and are converged to about 5%, except beside narrow peaks and in dips. Those at the Fermi level are averaged over about 0.1 eV, so beside a steep edge they take in its tail.", "The rest of the states lies in shells that aren't named, such as most elements' outer s, or in no orbital, as between the atoms. Most metals' empty p shells aren't projected on, so their neighbours' counts and shares take in part of that weight.", "The d shell of Sc is wide enough to take in part of the neighbours' states, so its weight in the filled states and at the Fermi level can be too high."], "values": {"filled_shells": {"Sc 3d": {"electrons_per_atom": 1.8, "centre_eV": -0.94, "lower_mark_eV": -2.1, "upper_mark_eV": -0.2}, "Zr 4d": {"electrons_per_atom": 3.4, "centre_eV": -1.1, "lower_mark_eV": -2.4, "upper_mark_eV": -0.2}}, "states_at_the_fermi_level_per_eV_per_atom": 0.93, "mean_states_per_eV_per_atom_in_ranges_from_the_fermi_level": {"−1.5 to 0 eV": 1.06, "−0.3 to 0 eV": 0.93, "0 to 0.3 eV": 0.81, "0 to 1.5 eV": 0.85}, "shares_at_the_fermi_level_percent": {"Zr 4d": 64, "Sc 3d": 16, "the rest": 20}, "states_at_the_fermi_level_per_eV_per_atom_of_its_element": {"Sc 3d": 0.75, "Zr 4d": 1.48}}, "structure": {"cell": {"a": 3.195, "c": 22.354}, "sites": [["Sc", "2a", 0, 0, 0], ["Mg", "4e", 0, 0, 0.2021], ["Zr", "4e", 0, 0, 0.3984]], "relaxed_in": "r²SCAN", "starting_structure": "a calculated one from the Alexandria database"}, "ground_state": {"method": "r²SCAN", "program": "our DFT code", "energy_above_hull_meV_per_atom": 59, "magnetic_order": "none"}, "notes_on_the_results": {"notes": ["Within 1.5 eV of the Fermi level the density of states, per eV and atom and averaged over about 0.1 eV, is highest (1.49) at −0.65 eV. It stays above half of that from −1.48 to +0.28 eV. Within 1.5 eV of the Fermi level it is lowest (0.55) at +0.65 eV."]}, "run_times": {"this_property": ["Our DFT code, r²SCAN single point with density of states (5 atoms, 11×11×11 k-mesh, 21×21×21 k-mesh for the density of states): 27 s on 16 vCPUs (AMD EPYC)."]}}